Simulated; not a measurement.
{"formula": "Ca3Mg2Sn4", "space_group": "C2/m", "property": "Mössbauer parameters", "of": {"nucleus": "119Sn"}, "method": {"name": "r²SCAN", "program": "dft", "known_error": "In our tests its isomer shifts missed 27 measured ones by 0.12 mm/s on average, and its splittings were typically a quarter off, and too large for tin(II)."}, "notes": ["The parameters are for atoms at rest. Velocities are for the γ ray of 23.87 keV. The splitting has the sign of eQVzz, for the excited level's tabulated quadrupole moment Q of −132 mb (Stone, IAEA, INDC(NDS)-0833, 2021). A site's number counts its element's sites in the structure's order.", "The isomer shift is against CaSnO₃ or SnO₂, from the density at the nucleus by a straight line that is fitted to the measured shifts of 27 sites. How well it ranks similar crystals hasn't been tested.", "Spin–orbit coupling is left out, which can move the gradients at and beside Sn. In our tests it moved some heavy elements' by next to nothing, and Bi's in Bi₂Se₃ by over half."], "structure": {"cell": {"a": 12.593, "b": 4.616, "c": 9.121, "beta": 107.09}, "sites": [["Ca", "2a", 0, 0, 0], ["Ca", "4i", 0.3896, 0, 0.2991], ["Mg", "4i", 0.3004, 0, 0.6252], ["Sn", "4i", 0.0735, 0, 0.3972], ["Sn", "4i", 0.296, 0, 0.9362]], "relaxed_in": "r²SCAN", "starting_structure": "a calculated one from the Alexandria database"}, "values": {"sites": {"Sn1": {"isomer_shift_mm_per_s": 1.93, "quadrupole_splitting_mm_per_s": -1.77, "Vzz_1e21_V_per_m2": 21.3, "asymmetry": 0.13, "Vzz_axis": "towards a neighbouring Sn"}, "Sn2": {"isomer_shift_mm_per_s": 2.03, "quadrupole_splitting_mm_per_s": 1.82, "Vzz_1e21_V_per_m2": -21.8, "asymmetry": 0.2, "Vzz_axis": "at 45° to its shortest bond (to Mg)"}}, "mean_isomer_shift_mm_per_s": 1.98}, "ground_state": {"method": "r²SCAN", "program": "dft", "energy_above_hull_meV_per_atom": 43, "magnetic_order": "none"}, "notes_on_the_results": {"notes": ["By Löwdin's projections, Sn1's valence shell holds 1.54 s and 3.72 p electrons, of which the p orbital along the axis of Vzz holds 0.98 electrons, and the two across it 1.37 each on average; Sn2's valence shell holds 1.50 s and 3.24 p electrons, of which the p orbital along the axis of Vzz holds 1.34 electrons, and the two across it 0.95 each on average. These counts move charge from anions to cations, so they compare only between sites with like neighbours, and to about 0.03 electron. In our tests such counts followed large changes of a gradient, but not always those of about 10%. In a few test crystals an s electron was worth about +3.6 mm/s of shift, and a p electron −0.4."]}, "run_times": {"this_property": ["r²SCAN single point with electric field gradients, 2 runs (9 atoms): 17 s (810 k-points) and 29 s (1,600 k-points) on 16 vCPUs (AMD EPYC).", "r²SCAN single point (9 atoms, 432 k-points): 15 s on 16 vCPUs (AMD EPYC).", "Together these used 16 vCPU-minutes."]}}